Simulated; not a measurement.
{"material": "amorphous Ta₁O₁.₅₂N₀.₆₅ on monolayer WS₂", "family": "amorphous insulators on monolayer channels", "design": {"channel": "WS2", "host": "Ta", "guest": null, "share": 0.1, "nitrogen": 0.3}, "what": "one periodic stack of amorphous Ta₁O₁.₅₂N₀.₆₅ and monolayer WS₂, with two interfaces", "formula": "Ta35W12H8N23O57S24", "method": "A stack is periodic, with one perfect trigonal prismatic sheet of 12 formula units between the two faces of a film of the insulator. The film was melted and quenched alone by the learned potential PET-MAD, with every mass set to 25 u, and four hydrogens on each face, which extra anions balance (two H₂O in an oxide). Restraints kept it within 21 Å, the anions apart, and each hydrogen on an anion near its face. That potential, with D3's dispersion, laid the sheet on the film and set the stack's height. Then r²SCAN+rVV10 relaxed its atoms for up to about eight steps at Γ, and r²SCAN at one other k-point lined up the sheet and the film's middle by the potentials at their atoms. The insulator's edges are medians over 6 cells of the glass alone, which PET-MAD quenched and r²SCAN relaxed. They are from PBE0 with 1/ε∞ of exact exchange, in one snapshot of PET-MAD's zero-point and 300 K vibrations. The sheet is cut from the 2H crystal, as r²SCAN+rVV10 relaxes that. Its edges are the free sheet's in HSE06, each moved as spin–orbit coupling moves r²SCAN's. The code is our DFT code, but for the crystal, the spin–orbit shifts and the glass's ε∞, which are VASP's.", "check_against_measurements": {"summary": "This method failed its check, against 20 barriers for holes by photoemission on MoS₂ and WS₂ of one or more layers. A change of insulator was 1.31 eV off (root mean square), where 0.5 was allowed and predicting no change gives 1.28. The values were 1.0 eV off, and the worst, one each of TiO₂ and ZnO, 2.5 eV. Three changes of channel on silica were 0.95 eV off, against 0.57. Six conduction edges by internal photoemission were from 0.4 eV too low to 1.4 eV too high. These figures are from before hydrogen was tethered to the anions in the melt. The channel's gap, which the barrier for electrons subtracts, is unchecked, as are the density, the permittivity and the bonds.", "properties": {}}, "caveats": ["The barriers rest on the dipoles of the film's faces, which the potential and the assumed amount of hydrogen set, and the standard errors leave that out. The potential feels no long-range field, and nothing keeps a film unpolarised. So a stack's barriers are for the film's middle, between faces whose own can differ by 2 eV. An insulator that is grown on a sheet may meet it quite differently, and its screening of the sheet's gap isn't included.", "A stack has a gap if r²SCAN gives it over 0.3 eV at its one k-point. The others are averaged in, and the mean is unsound if they are the majority.", "By our own rule, a cell is partly crystallised if its cations' strongest Bragg peak is over half a perfect crystal's. Glassy ones have 0.15 to 0.4 of it, and some lie between.", "The hybrid's gaps of these glasses can miss those of real films by about 2 eV either way. Silica's is 9.9 eV against a measured 8.9 (Afanas'ev and Stesmans, 2000).", "The quick quench leaves defects in some films, such as molecules of water, or silicon with under four anions."], "this_stack": {"electron_barrier_ev": 0.048, "hole_barrier_ev": 1.674, "r2scan_gap_at_one_k_point_ev": 1.782}, "mean_of_all_stacks": {"electron_barrier_ev": 0.352, "hole_barrier_ev": 1.37, "percent_with_a_gap": 93.75}, "partly_crystallised": false, "strongest_bragg_peak_of_the_cations": 0.235, "closest_pair_across_without_hydrogen": {"atoms": "S–O", "angstrom": 2.93}, "hydrogens_on_no_anion": 0, "oxygens_with_two_or_more_hydrogens": 1, "quench_ps": 14.4, "structure_from_learned_potential": {"lattice_angstrom": [[10.97, 0.0, 0.0], [-5.485, 9.5, 0.0], [0.0, 0.0, 27.259]], "sites_fractional": [["W", 0.1784, 0.6704, 0.0611], ["S", 0.8451, 0.3374, 0.0045], ["S", 0.8434, 0.3365, 0.1184], ["W", 0.3446, 0.0035, 0.0615], ["S", 0.0109, 0.67, 0.0039], ["S", 0.0121, 0.6731, 0.1172], ["W", 0.1777, 0.17, 0.0619], ["S", 0.8431, 0.8367, 0.0042], ["S", 0.8452, 0.8368, 0.1191], ["W", 0.3442, 0.5035, 0.0615], ["S", 0.0104, 0.1691, 0.0053], ["S", 0.0109, 0.1708, 0.1192], ["W", 0.5116, 0.8368, 0.0621], ["S", 0.1773, 0.5033, 0.004], ["S", 0.1778, 0.5045, 0.1185], ["W", 0.5107, 0.3367, 0.0617], ["S", 0.1785, 0.004, 0.0041], ["S", 0.1773, 0.0027, 0.1187], ["W", 0.6773, 0.6699, 0.0619], ["S", 0.3439, 0.3364, 0.0043], ["S", 0.3441, 0.3372, 0.119], ["W", 0.8433, 0.0029, 0.0621], ["S", 0.5112, 0.6706, 0.0044], ["S", 0.5104, 0.6695, 0.1193], ["W", 0.6774, 0.17, 0.0614], ["S", 0.3462, 0.8373, 0.0047], ["S", 0.3435, 0.8367, 0.1189], ["W", 0.8443, 0.5036, 0.0614], ["S", 0.511, 0.1701, 0.0043], ["S", 0.5109, 0.17, 0.1188], ["W", 0.0109, 0.8379, 0.0607], ["S", 0.6778, 0.5035, 0.0044], ["S", 0.6782, 0.5033, 0.119], ["W", 0.0111, 0.3372, 0.0619], ["S", 0.6775, 0.0033, 0.0045], ["S", 0.6777, 0.0049, 0.1193], ["Ta", 0.832, 0.0077, 0.5545], ["Ta", 0.7828, 0.8418, 0.3356], ["O", 0.9845, 0.6938, 0.5313], ["Ta", 0.5816, 0.5205, 0.6922], ["O", 0.8189, 0.8325, 0.5614], ["O", 0.4772, 0.3808, 0.4061], ["O", 0.5776, 0.4722, 0.5476], ["O", 0.8454, 0.8692, 0.679], ["O", 0.4731, 0.896, 0.8748], ["N", 0.7785, 0.8254, 0.4128], ["N", 0.0316, 0.2895, 0.8963], ["Ta", 0.73, 0.696, 0.8025], ["O", 0.7271, 0.2971, 0.6388], ["N", 0.004, 0.334, 0.7902], ["Ta", 0.6428, 0.2866, 0.2994], ["O", 0.1893, 0.2389, 0.3849], ["O", 0.8751, 0.6812, 0.2289], ["Ta", 0.106, 0.541, 0.6631], ["N", 0.0129, 0.3471, 0.6712], ["O", 0.4944, 0.6969, 0.5668], ["Ta", 0.1343, 0.406, 0.8409], ["Ta", 0.6834, 0.415, 0.595], ["N", 0.7351, 0.0061, 0.6163], ["Ta", 0.0275, 0.2486, 0.3856], ["O", 0.7448, 0.0554, 0.819], ["O", 0.4403, 0.4373, 0.637], ["Ta", 0.8413, 0.1192, 0.2916], ["O", 0.2557, 0.625, 0.7086], ["N", 0.9861, 0.2995, 0.3211], ["O", 0.5257, 0.3477, 0.7258], ["O", 0.2018, 0.4875, 0.251], ["O", 0.7475, 0.6359, 0.7329], ["N", 0.3603, 0.726, 0.4759], ["Ta", 0.3731, 0.3473, 0.3483], ["O", 0.7833, 0.3414, 0.4653], ["Ta", 0.8388, 0.2153, 0.6445], ["Ta", 0.0141, 0.8788, 0.5423], ["O", 0.5355, 0.2017, 0.2409], ["Ta", 0.9166, 0.5376, 0.4861], ["O", 0.5186, 0.8821, 0.7035], ["N", 0.4291, 0.5119, 0.7426], ["O", 0.4589, 0.9678, 0.547], ["N", 0.8525, 0.6981, 0.342], ["O", 0.1081, 0.8456, 0.2821], ["O", 0.3736, 0.9816, 0.3477], ["O", 0.3443, 0.494, 0.3316], ["Ta", 0.7595, 0.9865, 0.4274], ["O", 0.9982, 0.0583, 0.7779], ["N", 0.6642, 0.7588, 0.8589], ["O", 0.2133, 0.8853, 0.8114], ["O", 0.4139, 0.7479, 0.797], ["O", 0.2893, 0.3827, 0.8287], ["O", 0.277, 0.1549, 0.7783], ["Ta", 0.9178, 0.7431, 0.669], ["Ta", 0.4379, 0.6978, 0.732], ["Ta", 0.4227, 0.3664, 0.782], ["N", 0.1674, 0.5602, 0.5973], ["Ta", 0.6986, 0.9113, 0.6781], ["O", 0.8224, 0.4445, 0.5533], ["Ta", 0.4157, 0.1095, 0.535], ["O", 0.9912, 0.6157, 0.6799], ["O", 0.9276, 0.238, 0.5756], ["O", 0.5974, 0.4897, 0.8153], ["O", 0.9249, 0.8038, 0.8089], ["Ta", 0.9126, 0.7537, 0.4167], ["N", 0.6926, 0.9499, 0.5003], ["Ta", 0.1128, 0.9649, 0.7787], ["O", 0.2728, 0.165, 0.3117], ["Ta", 0.1031, 0.4088, 0.5536], ["O", 0.2232, 0.0063, 0.5398], ["O", 0.0716, 0.4872, 0.4962], ["O", 0.3144, 0.7125, 0.3731], ["O", 0.087, 0.916, 0.3815], ["Ta", 0.8903, 0.1437, 0.7722], ["O", 0.1828, 0.595, 0.8535], ["N", 0.0518, 0.6668, 0.434], ["O", 0.3826, 0.799, 0.281], ["O", 0.7109, 0.1864, 0.9063], ["O", 0.5303, 0.3755, 0.3092], ["O", 0.021, 0.8342, 0.6149], ["Ta", 0.5968, 0.8655, 0.8312], ["N", 0.0853, 0.5934, 0.307], ["Ta", 0.5179, 0.9191, 0.3354], ["O", 0.9195, 0.1673, 0.4459], ["O", 0.9971, 0.5196, 0.2017], ["N", 0.7386, 0.5696, 0.6401], ["O", 0.072, 0.8786, 0.7194], ["N", 0.8632, 0.0484, 0.3603], ["N", 0.5974, 0.7976, 0.3271], ["Ta", 0.6396, 0.3629, 0.4331], ["Ta", 0.273, 0.7972, 0.8585], ["Ta", 0.4954, 0.8277, 0.5215], ["O", 0.4949, 0.2122, 0.4781], ["O", 0.6611, 0.2991, 0.3732], ["Ta", 0.939, 0.6471, 0.291], ["N", 0.2626, 0.3886, 0.545], ["O", 0.1991, 0.8188, 0.9114], ["O", 0.9857, 0.874, 0.4735], ["O", 0.5665, 0.6961, 0.6768], ["Ta", 0.0053, 0.4187, 0.2582], ["N", 0.7742, 0.5644, 0.4465], ["O", 0.8953, 0.2281, 0.2316], ["O", 0.1247, 0.4409, 0.4081], ["Ta", 0.2098, 0.9784, 0.3297], ["Ta", 0.4383, 0.5019, 0.574], ["Ta", 0.2728, 0.6206, 0.3058], ["O", 0.4995, 0.2287, 0.5866], ["O", 0.0211, 0.0698, 0.5429], ["O", 0.6606, 0.8088, 0.7662], ["O", 0.5925, 0.9718, 0.4029], ["N", 0.653, 0.0973, 0.3041], ["N", 0.8686, 0.9578, 0.2735], ["Ta", 0.2032, 0.6288, 0.4302], ["N", 0.819, 0.435, 0.2801], ["N", 0.7975, 0.1026, 0.7086], ["H", 0.4854, 0.2383, 0.2229], ["H", 0.85, 0.918, 0.2389], ["H", 0.931, 0.7695, 0.2123], ["H", 0.9225, 0.5405, 0.1963], ["H", 0.0775, 0.2809, 0.9274], ["H", 0.9253, 0.2399, 0.9013], ["H", 0.6269, 0.0949, 0.9045], ["H", 0.7029, 0.2379, 0.8792]]}, "structure_after_r2scan": {"lattice_angstrom": [[10.97, 0.0, 0.0], [-5.485, 9.5, 0.0], [0.0, 0.0, 27.259]], "sites_fractional": [["W", 0.2054, 0.6826, 0.0595], ["S", 0.8724, 0.3494, 0.0022], ["S", 0.8708, 0.3478, 0.1169], ["W", 0.3717, 0.0153, 0.0596], ["S", 0.0379, 0.6818, 0.002], ["S", 0.0393, 0.6848, 0.1164], ["W", 0.2058, 0.1824, 0.06], ["S", 0.871, 0.8489, 0.0021], ["S", 0.8722, 0.849, 0.1173], ["W", 0.3718, 0.5158, 0.06], ["S", 0.0389, 0.1821, 0.0028], ["S", 0.0387, 0.1825, 0.1175], ["W", 0.5388, 0.849, 0.0601], ["S", 0.2055, 0.5158, 0.002], ["S", 0.2051, 0.5163, 0.1174], ["W", 0.5386, 0.349, 0.0598], ["S", 0.2057, 0.0166, 0.0019], ["S", 0.2052, 0.0153, 0.1173], ["W", 0.7051, 0.682, 0.0599], ["S", 0.3719, 0.3492, 0.0023], ["S", 0.3722, 0.3491, 0.1176], ["W", 0.8714, 0.0155, 0.0599], ["S", 0.5385, 0.6823, 0.0023], ["S", 0.5387, 0.6821, 0.1176], ["W", 0.7049, 0.182, 0.0594], ["S", 0.3732, 0.849, 0.0024], ["S", 0.3715, 0.8489, 0.1175], ["W", 0.872, 0.5157, 0.0597], ["S", 0.538, 0.1822, 0.0021], ["S", 0.5385, 0.1819, 0.1171], ["W", 0.0387, 0.8498, 0.0591], ["S", 0.7052, 0.5156, 0.0021], ["S", 0.7054, 0.5152, 0.1175], ["W", 0.0388, 0.3495, 0.0599], ["S", 0.7049, 0.015, 0.0021], ["S", 0.7053, 0.0162, 0.1176], ["Ta", 0.8238, 0.0097, 0.5492], ["Ta", 0.7712, 0.8272, 0.335], ["O", 0.9536, 0.678, 0.5329], ["Ta", 0.5899, 0.5264, 0.6965], ["O", 0.8118, 0.8343, 0.5628], ["O", 0.461, 0.3637, 0.4078], ["O", 0.5653, 0.4693, 0.5496], ["O", 0.8495, 0.8767, 0.677], ["O", 0.478, 0.9121, 0.8718], ["N", 0.7676, 0.8096, 0.411], ["N", 0.0149, 0.2914, 0.888], ["Ta", 0.7346, 0.7091, 0.8051], ["O", 0.7092, 0.2871, 0.6411], ["N", 0.0176, 0.3502, 0.7812], ["Ta", 0.6292, 0.2716, 0.301], ["O", 0.1716, 0.2185, 0.3882], ["O", 0.845, 0.674, 0.2327], ["Ta", 0.1108, 0.5588, 0.6611], ["N", 0.0207, 0.3639, 0.6441], ["O", 0.4882, 0.6946, 0.5741], ["Ta", 0.1343, 0.4161, 0.8368], ["Ta", 0.6657, 0.409, 0.5975], ["N", 0.724, 0.0029, 0.6127], ["Ta", 0.0106, 0.2293, 0.3884], ["O", 0.7462, 0.074, 0.8125], ["O", 0.4486, 0.436, 0.6419], ["Ta", 0.834, 0.1107, 0.2925], ["O", 0.2656, 0.6223, 0.7048], ["N", 0.976, 0.2877, 0.3236], ["O", 0.5362, 0.3586, 0.732], ["O", 0.1883, 0.4783, 0.2535], ["O", 0.7571, 0.647, 0.7348], ["N", 0.346, 0.704, 0.4807], ["Ta", 0.354, 0.328, 0.3504], ["O", 0.7628, 0.3257, 0.4702], ["Ta", 0.8276, 0.214, 0.6359], ["Ta", 0.9984, 0.87, 0.541], ["O", 0.5239, 0.192, 0.2418], ["Ta", 0.8981, 0.5197, 0.4895], ["O", 0.5265, 0.8905, 0.7026], ["N", 0.4369, 0.5215, 0.746], ["O", 0.4501, 0.9618, 0.5472], ["N", 0.8391, 0.6821, 0.342], ["O", 0.0951, 0.8297, 0.2814], ["O", 0.3652, 0.9702, 0.3462], ["O", 0.3263, 0.4755, 0.3346], ["Ta", 0.7404, 0.9662, 0.4268], ["O", 0.0001, 0.0692, 0.7759], ["N", 0.6754, 0.7822, 0.8592], ["O", 0.2169, 0.8963, 0.8108], ["O", 0.4205, 0.7605, 0.796], ["O", 0.2922, 0.3941, 0.8318], ["O", 0.2797, 0.1681, 0.7798], ["Ta", 0.9186, 0.7467, 0.6699], ["Ta", 0.4446, 0.7066, 0.7316], ["Ta", 0.4277, 0.3769, 0.7867], ["N", 0.1725, 0.6035, 0.5969], ["Ta", 0.7041, 0.9193, 0.6756], ["O", 0.8041, 0.4291, 0.5575], ["Ta", 0.4002, 0.0993, 0.537], ["O", 0.9948, 0.6244, 0.6855], ["O", 0.8978, 0.2237, 0.5665], ["O", 0.6027, 0.5046, 0.8197], ["O", 0.9313, 0.8189, 0.8095], ["Ta", 0.901, 0.7337, 0.4162], ["N", 0.6729, 0.9253, 0.4989], ["Ta", 0.115, 0.9749, 0.7786], ["O", 0.2525, 0.1469, 0.3131], ["Ta", 0.0904, 0.4174, 0.5666], ["O", 0.2071, 0.9945, 0.5395], ["O", 0.0551, 0.4788, 0.504], ["O", 0.2928, 0.6888, 0.378], ["O", 0.0769, 0.8957, 0.3819], ["Ta", 0.8971, 0.1577, 0.7675], ["O", 0.1826, 0.6045, 0.85], ["N", 0.0352, 0.6483, 0.4371], ["O", 0.3666, 0.7837, 0.2843], ["O", 0.708, 0.2, 0.9029], ["O", 0.5118, 0.3544, 0.312], ["O", 0.0167, 0.8277, 0.6145], ["Ta", 0.6044, 0.8846, 0.8294], ["N", 0.0698, 0.5799, 0.3103], ["Ta", 0.5089, 0.9091, 0.3347], ["O", 0.8952, 0.1449, 0.4477], ["O", 0.9913, 0.5326, 0.2091], ["N", 0.7391, 0.5696, 0.6426], ["O", 0.0763, 0.8907, 0.7191], ["N", 0.8499, 0.0346, 0.3612], ["N", 0.586, 0.7842, 0.3259], ["Ta", 0.6229, 0.3478, 0.4343], ["Ta", 0.2768, 0.8068, 0.8571], ["Ta", 0.4806, 0.8146, 0.5251], ["O", 0.4776, 0.1993, 0.48], ["O", 0.6507, 0.2859, 0.375], ["Ta", 0.924, 0.6336, 0.2897], ["N", 0.246, 0.3918, 0.5581], ["O", 0.2055, 0.827, 0.9108], ["O", 0.9709, 0.8595, 0.4725], ["O", 0.5741, 0.7014, 0.6791], ["Ta", 0.9926, 0.4088, 0.2603], ["N", 0.7588, 0.549, 0.4469], ["O", 0.8868, 0.2208, 0.233], ["O", 0.1031, 0.418, 0.4147], ["Ta", 0.1966, 0.9606, 0.3292], ["Ta", 0.4319, 0.5014, 0.5803], ["Ta", 0.2562, 0.6059, 0.3097], ["O", 0.4831, 0.2227, 0.5882], ["O", 0.0104, 0.0639, 0.5376], ["O", 0.6661, 0.8181, 0.7667], ["O", 0.5734, 0.9539, 0.4028], ["N", 0.6443, 0.0869, 0.3045], ["N", 0.8693, 0.9538, 0.2759], ["Ta", 0.186, 0.607, 0.4355], ["N", 0.8056, 0.4197, 0.2819], ["N", 0.8167, 0.1187, 0.7013], ["H", 0.458, 0.2159, 0.228], ["H", 0.8417, 0.9081, 0.242], ["H", 0.9026, 0.7385, 0.2074], ["H", 0.9049, 0.5227, 0.1961], ["H", 0.0535, 0.2715, 0.9191], ["H", 0.9083, 0.249, 0.8911], ["H", 0.619, 0.1128, 0.9009], ["H", 0.6879, 0.2711, 0.8916]]}, "definitions": "The barrier for holes is the channel's valence edge less the insulator's, and that for electrons is the insulator's conduction edge less the channel's. By our own rule, the glass's valence edge passes over one filled level for every 20 anions, which in oxides usually puts it 0.2 to 0.7 eV under the highest, and with nitrogen can put it further. Its conduction edge passes over up to as many empty levels that are spread over fewer than ten atoms.", "run_times": ["r²SCAN and HSE06 on the channel in our DFT code, 2 runs (3 to 12 atoms): 22 to 28 s each on 16 vCPUs (AMD EPYC, Intel Xeon).", "melt, quench and vibrations of the glass with PET-MAD, 6 runs (98 atoms): 1,614 to 2,679 s each on 4 vCPUs (AMD EPYC).", "r²SCAN relaxation of the glass in our DFT code, 6 runs (98 atoms): 198 to 735 s each on 16 vCPUs (AMD EPYC, Intel Xeon).", "levels of the glass in our DFT code, once with HSE06 and twice with dielectric-dependent PBE0, 6 runs (98 atoms): 195 to 745 s each on 16 vCPUs (AMD EPYC, Intel Xeon).", "melt and quench of the film with PET-MAD, 16 runs (123 atoms): 758 to 1,588 s each on 4 vCPUs (AMD EPYC, Intel Xeon).", "relaxation of the sheet on the film with PET-MAD and D3, 16 runs (159 atoms): 394 to 850 s each on 4 vCPUs (AMD EPYC).", "r²SCAN+rVV10 relaxation of the stack in our DFT code, 16 runs (159 atoms): 65 to 142 s each on 16 vCPUs (AMD EPYC, Intel Xeon)."]}